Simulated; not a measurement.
{"step": "BHF2* → BF2* + H*", "face": "Pt(111)", "about": "Part of a network of reactions for the thermal atomic layer deposition of Pt on itself. The slab was cut from the crystal at rev-vdW-DF2's lattice (a = 3.954 Å), and is 6.8 Å thick, with its lowest 50% of atoms held. In rev-vdW-DF2's tests of this slab with Cl, CO and an adatom, a finer k-mesh than the energies' moved an energy of adsorption by up to 0.02 eV (1.5%), a wider cell (where the site was the same) by 0.03 eV (1.7%), and more held layers by 0.04 eV (2.7%), where the percentages are of those energies' mean size.", "method": "Plane-wave PAW DFT in our DFT code. rev-vdW-DF2 made the structures and vibrations, from starts that learned potentials proposed, and r²SCAN+rVV10, optB88-vdW and RPBE are single points on those structures. optB88-vdW is close kin to rev-vdW-DF2, so their agreement shows little, and RPBE has no dispersion, so it binds large fragments too weakly. A star marks what is adsorbed. Each fragment is alone in its cell on a clean face, where a film that grows is crowded and rough. Energies are electronic, with no zero-point energy unless they say so. The slab is Pt76, with its lowest 38 atoms held, in a cell of 1.29 nm² by 25 Å, with a dipole correction. Its k-mesh is 2×2 shifted for structures and 3×3 shifted for energies, which are extrapolated from a Gaussian smearing of 0.2 eV. Each energy had a search for lower electronic states. rev-vdW-DF2's also tested for a magnet, and the other methods have spin only where it found one. Wavenumbers are with the slab held still, so by the reduced mass the stretch of a bond to one of its atoms is too low, by up to about half where that atom is much the lighter. Reactants and products are each at their lowest found, and apart, from runs that aren't among those timed here. Free molecules and solids were relaxed in rev-vdW-DF2 too, in cells and meshes of their own, and each method has one cutoff for them and the slab. Atoms count as bonded within 1.22 times the sum of their covalent radii plus 0.1 Å, and hollows of different stacking aren't told apart.", "search": "The learned potential PET-MAD began 18 scans and 40 guesses with the bonds half made, and refined the lowest. Another learned potential climbed from 32 copies of the lowest tops. DFT tried 2 of the lowest paths, and a lower one may exist. Moves between sites and conformers are taken to be faster than the step. One calculator jumped between all these structures, which is the likely cause of any warning on its trajectory's energy.", "known_errors": ["Against 15 barriers of small molecules on Ru, Rh, Ir and NiAl, derived from measurements (three are those of functionals that match molecular beams, one of them RPBE), the mean absolute error was 0.41 eV (46% of the mean size) in rev-vdW-DF2, 0.50 (55%) in r²SCAN+rVV10, 0.35 (39%) in optB88-vdW and 0.16 (18%) in RPBE. On average rev-vdW-DF2 put the 7 from the gas 0.56 eV (77%) too low, the 5 splittings on the surface 0.29 eV (31%) too low and the 3 recombinations 0.28 eV (22%) too high. In rev-vdW-DF2, 29 differences between them of over 0.2 eV (0.87 on average) were 58% off, and 86% had the right sign. So rev-vdW-DF2 missed our pass mark (0.2 eV and 25%, with differences under 50% off and 85% right in sign). RPBE met it. Trends between faces are barely tested. No measured case had a halogen, a precursor or a large ligand, or was on Mo or a silicide.", "A random 162 steps were searched again on PET-MAD alone, about three times as hard and from another seed. In rev-vdW-DF2 its top was over 0.1 eV lower (about 14% of a typical barrier) in 24, and that much higher in 11. Only 10 of the lower ones were converged saddles that lead to the products, and those were at most 0.5 eV lower.", "As a test of the program alone, VASP made r²SCAN+rVV10 single points on the same structures for 1099 steps of smaller fragments without spin. Its barriers differed from our DFT code's by a mean 0.004 eV (0.6% of their mean size), and by at most 0.03."], "outcome": "In DFT a rough band between a minimum of the reactants and one of the products showed no saddle above both, so the top is the highest minimum on it.", "top_above_the_reactants_eV": {"rev-vdW-DF2": -0.05, "r²SCAN+rVV10": -0.07, "optB88-vdW": -0.06, "RPBE": 0.02, "range": "0.09 eV, of values near zero (0.02 eV without RPBE)"}, "top_above_the_free_molecule_eV": {"rev-vdW-DF2": -0.14, "r²SCAN+rVV10": -0.22, "optB88-vdW": -0.2, "RPBE": 0.08, "range": "0.30 eV, 188% of their mean size (0.08 eV without RPBE)", "signs": "differ, but only by RPBE's"}, "reaction_energy_eV": {"rev-vdW-DF2": -1.26, "r²SCAN+rVV10": -1.57, "optB88-vdW": -1.16, "RPBE": -0.84, "range": "0.73 eV, 60% of their mean size (0.41 eV without RPBE)", "signs": "agree"}, "rates": {"about": "By transition-state theory, at kT/h over the highest in free energy of the top and the two sides, with no tunnelling, diffusion or count of equivalent paths. Where two fragments meet, a constant is per site, and is to be multiplied by both coverages. The adsorbate's atoms vibrate harmonically on a rigid slab, with imaginary modes and those under 50 cm⁻¹ raised to that, which understates the entropy of what is loosely bound.", "°C": [200, 300, 400], "forward": {"rev-vdW-DF2_zero_point_change_to_the_top_eV": 0.0, "rev-vdW-DF2_prefactor_over_the_top_at_300_°C_per_s": "1.2e+13", "log10_rate_constant_per_s": {"rev-vdW-DF2": [13.0, 13.1, 13.1], "r²SCAN+rVV10": [13.0, 13.1, 13.1], "optB88-vdW": [13.0, 13.1, 13.1], "RPBE": [12.8, 12.9, 13.0], "range": [0.2, 0.2, 0.1], "range_without_RPBE": [0.0, 0.0, 0.0]}}, "backward": {"rev-vdW-DF2_zero_point_change_to_the_top_eV": 0.09, "rev-vdW-DF2_prefactor_over_the_top_at_300_°C_per_s": "7.5e+14", "log10_rate_constant_per_s": {"rev-vdW-DF2": [0.3, 2.9, 4.8], "r²SCAN+rVV10": [-3.0, 0.2, 2.5], "optB88-vdW": [1.4, 3.9, 5.6], "RPBE": [4.5, 6.4, 7.8], "range": [7.5, 6.2, 5.3], "range_without_RPBE": [4.4, 3.7, 3.1]}}, "from_the_gas": {"about": "Of an ideal gas that is trapped at every collision, and then either leaves or takes this step, on 15 sites a nm².", "collisions_per_site_and_s_at_10_Pa": [11000.0, 10000.0, 9600.0], "log10_chance_per_collision": {"rev-vdW-DF2": [-0.9, -0.8, -0.7], "r²SCAN+rVV10": [-0.4, -0.4, -0.4], "optB88-vdW": [-0.5, -0.5, -0.4], "RPBE": [-2.6, -2.2, -1.9], "range": [2.2, 1.8, 1.5], "range_without_RPBE": [0.5, 0.4, 0.3]}}}, "in_rev-vdW-DF2": {"apart": {"BHF2*": "no bond to the slab", "BF2*": "B to 1 Pt", "H*": "H to 3 Pt"}, "along_the_path": {"before": {"eV_against_the_top_on_the_structures_mesh": 0.0, "parting_B2–H3_Å": 1.2, "bonded": "no bond to the slab"}, "top": {"eV_against_the_top_on_the_structures_mesh": 0.0, "parting_B2–H3_Å": 1.2, "bonded": "no bond to the slab"}, "after": {"eV_against_the_top_on_the_structures_mesh": -1.06, "parting_B2–H3_Å": 2.6, "bonded": "B to 1 Pt; H to 3 Pt"}}, "at_the_top": {"bonds_to_the_slab_Å": "none, and the nearest contact is 3.28 Å", "own_bonds_Å": {"F1–B2": 1.32, "B2–H3": 1.2, "B2–F4": 1.32}, "bader_charge_e": -0.02, "bader_charges_e": {"F1": -0.83, "B2": 2.21, "H3": -0.57, "F4": -0.83}, "work_function_eV": {"clean": 5.95, "with_it": 5.65}, "largest_move_of_a_slab_atom_Å": 0.01, "wavenumbers_cm-1": "14 14 21 44 48 51 519 887 1053 1131 1354 2626", "structure_Å": "F1 0.00 0.00 3.29; B2 1.11 -0.34 3.93; H3 1.30 -0.01 5.06; F4 2.01 -1.06 3.27"}}, "notes": ["No barrier was sought between the gas and its adsorbed state.", "In rev-vdW-DF2, r²SCAN+rVV10, optB88-vdW the top lies below the reactants or the products, so the barrier is only the rise to the higher of those."], "run_times": ["a search for a fragment's poses with the learned potential PET-MAD (80 atoms): 848 s on 16 vCPUs (AMD EPYC).", "a search for a step's saddles with the learned potential PET-MAD (80 atoms): 1,487 s on 16 vCPUs (AMD EPYC).", "rev-vdW-DF2 search for a saddle and its ends in our DFT code, with the learned potential PET-MAD choosing the steps (80 atoms): 1,901 s on 16 vCPUs (Intel Xeon).", "rev-vdW-DF2 relaxation of a slab in our DFT code (76 atoms): 85 s on 16 vCPUs (Intel Xeon).", "rev-vdW-DF2 single point on a slab in our DFT code, with a search for lower electronic states, 3 runs (76 to 80 atoms): 26 to 599 s each on 16 vCPUs (AMD EPYC, Intel Xeon).", "r²SCAN+rVV10 single point on a slab in our DFT code, with a search for lower electronic states, 2 runs (76 to 80 atoms): 201 to 298 s each on 16 vCPUs (AMD EPYC, Intel Xeon).", "optB88-vdW single point on a slab in our DFT code, with a search for lower electronic states, 2 runs (76 to 80 atoms): 98 to 106 s each on 16 vCPUs (AMD EPYC, Intel Xeon).", "RPBE single point on a slab in our DFT code, with a search for lower electronic states, 2 runs (76 to 80 atoms): 68 to 88 s each on 16 vCPUs (AMD EPYC, Intel Xeon).", "searches for saddles and their ends with a learned potential, and not DFT (80 atoms): 6 s on one shared H100.", "rev-vdW-DF2 force constants of an adsorbate by finite differences in our DFT code (80 atoms): 610 s on 16 vCPUs (Intel Xeon)."]}